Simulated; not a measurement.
{"formula": "Sr2V3O9", "space_group": "Cc", "property": "band gap and magnetic moments under pressure", "method": {"name": "r²SCAN+U (U = 1 eV on V), from cells of slightly less and more volume with the shape and atoms relaxed, at 0 K", "program": "dft", "known_error": "In our tests of r²SCAN on nine mostly stiff crystals without moments, the gap's dE/d ln V was on average 1.0 eV from the measured one and its dE/dP 7 meV per GPa, though a soft crystal's error per GPa can be many times that, and those tests say nothing of a magnet's slopes."}, "notes": ["The remaining notes are on the crystal's structure and ground state.", "r²SCAN+U can choose the wrong magnetic order, or give one to a crystal that really has none.", "A U can give moments to a compound with one d electron that really has none, as it does the metal SrVO₃, and VO₂, whose ions really pair."], "values": {"gap_slope_with_pressure_meV_per_GPa": -25.8, "gap_slope_with_log_volume_eV": 2.24, "least_direct_gap_slope_with_log_volume_eV": 2.31, "log_moment_slope_with_log_volume": 0.23, "hydrostatic_bulk_modulus_GPa": 87.0}, "structure": {"cell": {"a": 7.555, "b": 16.254, "c": 6.96, "beta": 119.86}, "sites": [["Sr", "4a", 0, 0.0483, 0], ["Sr", "4a", 0.0033, 0.3745, 0.5007], ["V", "4a", 0.0016, 0.4211, 0.0008], ["V", "4a", 0.0024, 0.1602, 0.5028], ["V", "4a", 0.22, 0.2448, 0.2195], ["O", "4a", 0.0023, 0.2126, 0.0093], ["O", "4a", 0.1161, 0.0988, 0.7289], ["O", "4a", 0.1435, 0.3601, 0.2379], ["O", "4a", 0.1646, 0.4821, 0.9722], ["O", "4a", 0.1702, 0.2236, 0.4726], ["O", "4a", 0.3343, 0.2746, 0.0279], ["O", "4a", 0.3381, 0.0193, 0.5319], ["O", "4a", 0.3618, 0.1388, 0.2616], ["O", "4a", 0.3885, 0.4025, 0.7794]], "relaxed_in": "r²SCAN+U (U = 1 eV on V)", "starting_structure": "a calculated one from the Materials Project"}, "ground_state": {"method": "r²SCAN+U", "program": "dft", "energy_above_hull_meV_per_atom": 0, "band_gap_eV": 1.58, "magnetic_order": "antiferromagnetic"}, "notes_on_the_results": {"notes": ["With 2% less and more volume (steps of 0.02 in ln V), and the shape and atoms relaxed, in the same magnetic order, the pressure changes by +1.83 and −1.65 GPa, which is a bulk modulus of 87.0 GPa. Each 1% of volume changes a by 0.22%, b by 0.20% and c by 0.44%, and the angles too.", "The r²SCAN+U gap changes by −44 meV when squeezed and by +45 meV when stretched, so dE/d ln V is 2.24 eV and dE/dP is −25.8 meV per GPa.", "The least direct gap changes by −46 meV when squeezed and by +47 meV when stretched, so its dE/d ln V is 2.31 eV and its dE/dP is −26.5 meV per GPa.", "The integral of the spin density's size, which is 0.09 μB per atom, changes by −0.47% when squeezed and by +0.45% when stretched, so d ln m/d ln V is 0.23."]}, "run_times": {"this_property": ["r²SCAN+U relaxation in a fixed cell, 9 runs (56 atoms, 60 k-points, spin-polarised): from 4.1 min (4 steps) to 8.5 min (6 steps) on 16 vCPUs (AMD EPYC), summing to 57 min.", "r²SCAN+U single point with band energies, 3 runs (56 atoms, 60 k-points, spin-polarised): from 2.4 min to 3.7 min (both of those: bands at 36 k-points) on 16 vCPUs (AMD EPYC), summing to 8.8 min.", "Together these used 17 vCPU-hours."]}}